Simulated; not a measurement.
{"formula": "TlCoRhSe3", "space_group": "P2_1/m", "property": "relaxed structure and formation energy", "method": {"name": "r²SCAN", "program": "our DFT code", "known_error": "On compounds other than oxides and halides in our tests, it missed measured formation enthalpies by 0.06 eV per atom and volumes by 1.6% on average. Its competing phases and elements may have used any of our builds. Put on one zero, their energies agreed within 0.13 meV per atom in nine of ten, but about one magnetic run in fifty ended in another state."}, "notes": ["The values with spin–orbit coupling rest on a further run, with no atom moved and the spins started along c. All the others leave it out. In our tests on six compounds, our DFT code and VASP differed by 0.01 eV per atom on average in the coupling's effect on the formation energy.", "The hull is built from a list of measured and predicted phases of these elements, in the same method. Most of those were relaxed by a learned potential and then loosely by DFT, which in a few left the potential's cell as it was.", "In our tests the cohesive energies of 22 transition metals missed by 0.4 eV per atom on average, and a compound carries its elements' errors in proportion.", "Without spin–orbit coupling, which lowers free atoms of Tl, Pb, Bi and Po, the cohesive energy is too high.", "A label such as Se1 counts that element's sites, in the structure's order.", "Our list of phases has no other structure of this formula, so none was compared.", "Its gap is called direct or indirect in the zone of the magnetic cell, which is twice as large as the crystal's primitive cell and folds its bands.", "r²SCAN's large moments can open a gap in a chalcogenide or pnictide of Fe, Co or Ni that is really a metal, as FeSe is, though a real gap may also be over twice as wide.", "r²SCAN can choose the wrong magnetic order, or give one to a crystal that really has none."], "caution": "Some of these results are doubtful; see the notes after them.", "values": {"formation_energy_eV_per_atom": -0.415, "energy_above_hull_meV_per_atom": 25, "cohesive_energy_eV_per_atom": 3.72, "band_gap_eV": 0.19, "gap_is_direct": false, "least_direct_gap_eV": 0.38, "density_g_per_cm3": 7.37, "volume_Å3_per_atom": 22.65, "magnetic_order": "antiferromagnetic", "kind_of_order_is_decided_in_this_method": true, "net_moment_μB_per_formula_unit": 0.0, "formation_energy_with_spin_orbit_eV_per_atom": -0.391, "band_gap_with_spin_orbit_eV": 0.13, "dimensions_of_bonding": 3, "is_polar": false, "nearest_neighbours_Å": {"Co–Se": 2.36, "Rh–Se": 2.47, "Tl–Se": 3.26}, "neighbours": {"Tl": "7 Se at 3.26 to 3.64 Å and 2 Tl at 3.75 Å [1 more Se at 3.92 Å]", "Co": "4 Se (1 at 2.36, 2 at 2.40 and 1 at 2.44 Å), 2 Co at 2.67 Å and 2 Rh at 3.02 Å [CoSe₄ tetrahedron, angles 102 to 113°]", "Rh": "6 Se at 2.47 to 2.59 Å and 2 Co at 3.02 Å [RhSe₆ octahedron, angles 83 to 99°]", "Se1": "3 Rh (1 at 2.47 and 2 at 2.50 Å) and 2 Tl at 3.27 Å", "Se2": "3 Co (2 at 2.40 and 1 at 2.44 Å), 1 Rh at 2.59 Å and 3 Tl (2 at 3.43 and 1 at 3.64 Å)", "Se3": "1 Co at 2.36 Å, 2 Rh at 2.56 Å and 2 Tl at 3.26 Å"}, "shortest_distances_of_other_pairs_Å": {"Rh–Rh": 3.72, "Tl–Co": 3.9}, "lowest_mixture_of_other_formulas": [{"formula": "CoRh2Se4", "space_group": "Fd-3m", "share_of_atoms": 0.583, "formation_energy_eV_per_atom": -0.474, "structure_is_from": "our own calculations"}, {"formula": "Tl2Se", "space_group": "P3", "share_of_atoms": 0.25, "formation_energy_eV_per_atom": -0.45, "structure_is_by_analogy": true}, {"formula": "CoSe", "space_group": "F-43m", "share_of_atoms": 0.167, "formation_energy_eV_per_atom": -0.304, "structure_is_by_analogy": true}], "energy_above_that_mixture_meV_per_atom": 25}, "structure": {"cell": {"a": 8.058, "b": 3.746, "c": 9.81, "beta": 113.38}, "sites": [["Tl", "2e", 0.0198, 0.25, 0.2784], ["Co", "2e", 0.5203, 0.25, 0.6023], ["Rh", "2e", 0.4782, 0.25, 0.1559], ["Se", "2e", 0.3387, 0.25, 0.8818], ["Se", "2e", 0.6803, 0.25, 0.4369], ["Se", "2e", 0.7409, 0.25, 0.8477]], "relaxed_in": "r²SCAN", "before_relaxation": {"source": "a calculated one from the Alexandria database", "space_group": "P2_1/m", "cell": {"a": 8.039, "b": 3.713, "c": 9.714, "beta": 112.07}, "sites": [["Tl", "2e", 0.0126, 0.25, 0.2929], ["Co", "2e", 0.521, 0.25, 0.6059], ["Rh", "2e", 0.474, 0.25, 0.1634], ["Se", "2e", 0.3385, 0.25, 0.8825], ["Se", "2e", 0.671, 0.25, 0.4418], ["Se", "2e", 0.7445, 0.25, 0.8399]]}}, "notes_on_the_results": {"notes": ["DFT reaches this structure both by itself and after a learned potential has taken the relaxation's first steps. No distortion of lower symmetry was looked for, except any that an order of spins or orbitals brings, so the crystal may be unstable against one.", "Through its 7 Se, Tl shares faces with 2 Tl and 1 Rh, edges with 2 Tl, 3 Co and 1 Rh, and corners with 5 Co and 8 Rh. Through its 4 Se, Co shares edges with 3 Tl, 2 Co and 2 Rh, and corners with 5 Tl, 2 Co (Co–Se–Co 102°) and 1 Rh. Through its 6 Se, Rh shares a face with 1 Tl, edges with 1 Tl, 2 Co and 4 Rh, and corners with 8 Tl and 1 Co.", "The formation energy is relative to hcp Tl, ferromagnetic fcc Co (lower in r²SCAN than its usual form), fcc Rh and trigonal Se.", "In its magnetic order, a distortion strains the crystal by up to 1.3% and shifts atoms by up to 0.08 Å, which is averaged out in the structure that is given.", "Spin–orbit coupling changes the gap by at most a third, and on average narrows the direct gaps by under a third of the least one, so the bands are taken not to be inverted by it. Its band edges weren't searched for again with spin–orbit coupling, so its gap with that may be too wide."]}, "run_times": {"relaxation_and_ground_state": ["The learned potential PET-OMat, first guess at the structure, which DFT may not use (12 atoms): 12 s on 4 vCPUs (AMD EPYC).", "Our DFT code, r²SCAN single point, 3 runs (12 atoms): from 22 s (120 k-points, light settings) to 47 s (36 k-points, spin-polarised) on 4 vCPUs (Intel Xeon), summing to 1.7 min.", "Our DFT code, r²SCAN single point, 13 runs (spin-polarised, light settings): from 6 s (12 atoms, 120 k-points) to 94 s (24 atoms, 72 k-points) on 16 vCPUs, summing to 7.8 min.", "Our DFT code, r²SCAN relaxation, 6 runs (spin-polarised): from 23 s (12 atoms, 336 k-points, 2 steps) to 2.2 min (24 atoms, 36 k-points, 9 steps) on 16 vCPUs, summing to 6.0 min.", "Our DFT code, r²SCAN single point with band energies, 4 runs (24 atoms, spin-polarised): from 44 s (24 k-points, bands at 15 k-points) to 4.0 min (72 k-points, bands at 155 k-points) on 16 vCPUs (Intel Xeon), summing to 8.8 min.", "Our DFT code, r²SCAN+SOC single point with band energies (24 atoms, 24 k-points, bands at 15 k-points): 2.5 min on 16 vCPUs (Intel Xeon).", "Together these used 6.8 vCPU-hours."]}}